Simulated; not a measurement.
{"formula": "W2Ir3B5", "space_group": "Imm2", "property": "electric field gradients and quadrupole couplings", "method": {"name": "r²SCAN", "program": "dft", "known_error": "These runs use's own PAW data, which differ from the ground state's."}, "notes": ["The gradients are for atoms at rest. Vzz is the tensor's principal value of largest size. A coupling is the size of eQVzz/h, for the isotope's tabulated quadrupole moment Q (Stone, IAEA, INDC(NDS)-0833, 2021). A site's number counts its element's sites in the structure's order.", "Spin–orbit coupling is left out, which can move the gradients at and beside W and Ir. In our tests it moved some heavy elements' by next to nothing, and Bi's in Bi₂Se₃ by over half.", "We haven't compared a gradient at W with measurement, so the known error doesn't cover it."], "caution": "Some of these results are doubtful; see the notes after them.", "structure": {"cell": {"a": 2.881, "b": 15.703, "c": 4.701}, "sites": [["W", "4d", 0, 0.3485, 0], ["Ir", "2a", 0, 0, 0.4978], ["Ir", "4d", 0, 0.0947, 0], ["B", "2b", 0, 0.5, 0.6553], ["B", "4d", 0, 0.2208, 0.8002], ["B", "4d", 0, 0.2215, 0.2001]], "relaxed_in": "r²SCAN", "starting_structure": "a calculated one from the Materials Project"}, "values": {"sites": {"W": {"Vzz_1e21_V_per_m2": 14.1, "asymmetry": 0.68}, "Ir1": {"Vzz_1e21_V_per_m2": -14.5, "asymmetry": 0.16, "Vzz_axis": "along b", "isotope": "191Ir", "quadrupole_coupling_size_MHz": 287, "highest_NQR_line_MHz": 144}, "Ir2": {"Vzz_1e21_V_per_m2": 11.5, "asymmetry": 0.39, "Vzz_axis": "along a", "isotope": "191Ir", "quadrupole_coupling_size_MHz": 226, "highest_NQR_line_MHz": 116}, "B1": {"Vzz_1e21_V_per_m2": -0.38, "asymmetry": 0.56, "isotope": "11B", "quadrupole_coupling_size_MHz": 0.371, "highest_NQR_line_MHz": 0.195}, "B2": {"Vzz_1e21_V_per_m2": 0.67, "asymmetry": 0.41, "isotope": "11B", "quadrupole_coupling_size_MHz": 0.659, "highest_NQR_line_MHz": 0.338}, "B3": {"Vzz_1e21_V_per_m2": 0.65, "asymmetry": 0.6, "isotope": "11B", "quadrupole_coupling_size_MHz": 0.635, "highest_NQR_line_MHz": 0.336}}}, "ground_state": {"method": "r²SCAN", "program": "dft", "energy_above_hull_meV_per_atom": 0, "magnetic_order": "none"}, "notes_on_the_results": {"notes": ["By Löwdin's projections in the DFT code, Ir1's d orbitals hold 7.84 electrons, and dxy + dx²−y² − (dxz + dyz)/2 − dz² is −0.12, with z along the axis of Vzz; Ir2's d orbitals hold 7.76 electrons, and dxy + dx²−y² − (dxz + dyz)/2 − dz² is −0.04, with z along the axis of Vzz. These counts move charge from anions to cations, so they compare only between sites with like neighbours, and to about 0.03 electron. A positive imbalance makes Vzz more positive, but uneven p orbitals, which aren't counted, often outweigh it.", "The gradient at Ir1 and Ir2 is less sure than the known error says.", "At W, B1, B2 and B3, a coarser mesh of k-points may change the gradient by up to a quarter, or by 0.04 × 10²¹ V/m² where it is small."]}, "run_times": {"this_property": ["r²SCAN single point with electric field gradients (10 atoms, 3,840 k-points): 1.7 min on 4 vCPUs (Intel Xeon).", "r²SCAN single point with electric field gradients on a coarser k-mesh as a check (10 atoms, 1,875 k-points): 63 s on 4 vCPUs (Intel Xeon).", "r²SCAN single point (10 atoms, 972 k-points): 39 s on 4 vCPUs (AMD EPYC).", "Together these used 13 vCPU-minutes."]}}